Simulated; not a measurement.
{"formula": "ZrNi4Rh", "space_group": "F-43m", "property": "electric field gradients and quadrupole couplings", "method": {"name": "r²SCAN", "program": "our DFT code", "known_error": "In our tests on 74 crystals, none a known magnet or with a U, 83 quadrupole couplings lay typically 10% from the measured ones, but small ones can be far off, and in four salts with nearly degenerate d orbitals Fe's Mössbauer splittings were mostly 1.6 to 3 times too large."}, "notes": ["The gradients are for atoms at rest. Vzz is the tensor's principal value of largest size. A coupling is the size of eQVzz/h, for the isotope's tabulated quadrupole moment Q (Stone, IAEA, INDC(NDS)-0833, 2021).", "The gradient at Ni is less sure than the known error says. In our repeats of gradients over 0.3 × 10²¹ V/m² that passed our other checks, our DFT code's and VASP's sizes differed by over a quarter at 17 of 48 sites of Ni and 12 of 44 of Ir, against 4% of all others.", "The gradients are those of the magnetic state, whose order, uneven filling of the orbitals or slight distortion can give a site a gradient or an asymmetry that the structure's symmetry forbids. Where it makes a site's atoms differ, the largest is given. An NQR line leaves out the hyperfine field of that order, which would split it."], "caution": "The crystal's structure or ground state is in some doubt; see the notes after the results.", "structure": {"cell": {"a": 6.712}, "sites": [["Zr", "4a", 0, 0, 0], ["Ni", "16e", 0.6235, 0.6235, 0.6235], ["Rh", "4c", 0.25, 0.25, 0.25]], "relaxed_in": "r²SCAN", "starting_structure": "a calculated one from the Alexandria database"}, "values": {"sites": {"Zr": {"Vzz_1e21_V_per_m2": 0.0}, "Ni": {"Vzz_1e21_V_per_m2": 0.89, "asymmetry": 0.0, "Vzz_axis": "along ⟨111⟩", "isotope": "61Ni", "quadrupole_coupling_size_MHz": 3.5, "highest_NQR_line_MHz": 1.75}, "Rh": {"Vzz_1e21_V_per_m2": 0.0}}}, "ground_state": {"method": "r²SCAN", "program": "our DFT code", "energy_above_hull_meV_per_atom": 0, "magnetic_order": "ferromagnetic"}, "notes_on_the_results": {"notes": ["Among the atoms of Ni, Vzz lies along 4 different directions.", "By Löwdin's projections, Ni's d orbitals hold 8.81 electrons, and dxy + dx²−y² − (dxz + dyz)/2 − dz² is +0.10, with z along the axis of Vzz. These counts move charge from anions to cations, so they compare only between sites with like neighbours, and to about 0.03 electron. A positive imbalance makes Vzz more positive, but uneven p orbitals, which aren't counted, often outweigh it.", "The remaining notes are on the crystal's structure and ground state.", "DFT often gives a metal weak moments that the real one lacks, so this one's may not be real.", "The ground state leaves out spin–orbit coupling, which is strong on Rh, and can change or remove the moments, and with them the order and any gap."]}, "run_times": {"this_property": ["Our DFT code, r²SCAN single point with electric field gradients, 2 runs (6 atoms, spin-polarised): 75 s (14×14×14 k-mesh) and 1.7 min (17×17×17 k-mesh) on 4 vCPUs (AMD EPYC).", "Our DFT code, r²SCAN single point (6 atoms, 12×12×12 k-mesh, spin-polarised): 70 s on 4 vCPUs (AMD EPYC).", "Together these used 16 vCPU-minutes."]}}